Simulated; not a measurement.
{"series": "Ru(CH3)Cp(CO)2* → Ru(CH3)Cp(CO)* + CO* (Cp is cyclopentadienyl, C5H5) on Ru(0001)", "what_changes": "the layer that covers the face", "about": "These values are gathered from the members' own records, and the series may have further members that aren't given here. A pair of members is compared in the methods that have both. The methods disagree on it if two put it in opposite orders, each by more than any stated margin, and it's otherwise too close to tell if one is within that margin. Signs are counted likewise. A percentage is null where the mean size is within the margin. Agreement between methods doesn't show that they're right.", "quantities": [{"quantity": "the top above the free molecule, in eV", "methods_and_checks": ["Plane-wave PAW DFT. rev-vdW-DF2 made the structures and vibrations, from starts that learned potentials proposed, and r²SCAN+rVV10, optB88-vdW and RPBE are single points on those structures. optB88-vdW is close kin to rev-vdW-DF2, so their agreement shows little. RPBE has no dispersion, so it binds large fragments too weakly, to the slab and to each other. A star marks what is adsorbed. Energies are electronic, with no zero-point energy unless they say so. PET-MAD ran with D3 dispersion. A covered cell keeps its whole layer, and no barrier to getting through that is counted. Against 15 barriers of small molecules on Ru, Rh, Ir and NiAl, derived from measurements (three are those of functionals that match molecular beams, one of them RPBE), the mean absolute error was 0.41 eV (46% of the mean size) in rev-vdW-DF2, 0.50 (55%) in r²SCAN+rVV10, 0.35 (39%) in optB88-vdW and 0.16 (18%) in RPBE. On average rev-vdW-DF2 put the 7 from the gas 0.56 eV (77%) too low, the 5 splittings on the surface 0.29 eV (31%) too low and the 3 recombinations 0.28 eV (22%) too high. In rev-vdW-DF2, 29 differences between them of over 0.2 eV (0.87 on average) were 58% off, and 86% had the right sign. So rev-vdW-DF2 missed our pass mark (0.2 eV and 25%, with differences under 50% off and 85% right in sign). RPBE met it. Trends between faces are barely tested. No measured case had a halogen, a precursor or a large ligand, or was on Mo or a silicide. That check is of clean faces. Among spectators only two values were checked, water's binding among O on Ru and CO's barrier to burning among O on Rh (with 0.44 of a layer, against the measured 0.5), and the mean absolute error was 0.18 eV (20% of the mean size) in rev-vdW-DF2, 0.33 (37%) in r²SCAN+rVV10, 0.18 (21%) in optB88-vdW and 0.27 (30%) in RPBE. These are too few for a pass."], "members": [{"member": "none", "rev-vdW-DF2": -2.64, "r²SCAN+rVV10": -3.13, "optB88-vdW": -2.58, "RPBE": -0.44}, {"member": "(Cp)*, 3 in the cell, or 1.9 a nm² (Cp is cyclopentadienyl, C5H5)", "rev-vdW-DF2": -2.56, "r²SCAN+rVV10": -3.02, "optB88-vdW": -2.56, "RPBE": 0.11}, {"member": "CH3*, 10 in the cell, or 6.3 a nm²", "note": "Its own record lists doubts. ", "rev-vdW-DF2": -0.91, "r²SCAN+rVV10": -1.29, "optB88-vdW": -1.15, "RPBE": 1.96}, {"member": "CO*, 12 in the cell, or 7.5 a nm²", "note": "Its own record lists doubts.", "rev-vdW-DF2": -2.16, "r²SCAN+rVV10": -2.55, "optB88-vdW": -1.91, "RPBE": 1.68}, {"member": "NH*, 12 in the cell, or 7.5 a nm²", "note": "Its own record lists doubts. ", "rev-vdW-DF2": -1.96, "r²SCAN+rVV10": -2.54, "optB88-vdW": -1.89, "RPBE": 0.81}, {"member": "H*, 16 in the cell, or 10.1 a nm²", "note": "Its own record lists doubts.", "rev-vdW-DF2": -2.24, "r²SCAN+rVV10": -2.7, "optB88-vdW": -2.19, "RPBE": 0.08}, {"member": "O*, 16 in the cell, or 10.1 a nm²", "note": "Its own record lists doubts.", "rev-vdW-DF2": -1.06, "r²SCAN+rVV10": -1.67, "optB88-vdW": -1.02, "RPBE": 1.66}], "agreement": {"margin": 0.05, "all methods but RPBE": {"on_each_member's_sign": {"agree": 7, "disagree": 0}, "on_each_pair's_order": {"agree": 18, "disagree": 1, "too_close_to_tell": 2}}, "all methods": {"on_each_member's_sign": {"agree": 1, "disagree": 6}, "on_each_pair's_order": {"agree": 16, "disagree": 2, "too_close_to_tell": 3}}, "r²SCAN+rVV10 against rev-vdW-DF2": {"on_each_member's_sign": {"agree": 7, "disagree": 0}, "on_each_pair's_order": {"agree": 20, "disagree": 0, "too_close_to_tell": 1}, "mean_difference": -0.481, "mean_absolute_difference_as_percent_of_the_mean_size": 24.9, "mean_absolute_difference_in_changes_between_members_as_percent_of_their_mean_size": 13.0}, "optB88-vdW against rev-vdW-DF2": {"on_each_member's_sign": {"agree": 7, "disagree": 0}, "on_each_pair's_order": {"agree": 18, "disagree": 1, "too_close_to_tell": 2}, "mean_difference": 0.0329, "mean_absolute_difference_as_percent_of_the_mean_size": 5.2, "mean_absolute_difference_in_changes_between_members_as_percent_of_their_mean_size": 19.2}, "RPBE against rev-vdW-DF2": {"on_each_member's_sign": {"agree": 1, "disagree": 6}, "on_each_pair's_order": {"agree": 18, "disagree": 1, "too_close_to_tell": 2}, "mean_difference": 2.77, "mean_absolute_difference_as_percent_of_the_mean_size": 143.3, "mean_absolute_difference_in_changes_between_members_as_percent_of_their_mean_size": 72.3}}}]}